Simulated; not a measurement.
{"formula": "MoN", "space_group": "P6_3mc", "property": "the elastic constants, and the bulk, shear and Young's moduli", "method": {"name": "small strains, starting from the crystal as relaxed in revPBE+D3", "program": "our DFT code", "run_in": "revPBE+D3", "as_run": ["Our DFT code strained the relaxed crystal, in revPBE+D3."], "in_general": "The cell is strained slightly along each independent direction, its atoms are relaxed, and the elastic constants are read from the stresses, in the ground state's own method and magnetic order. The moduli are Hill's means for a dense polycrystal at 0 K. They say how a perfect crystal gives at first, and nothing of when it yields or breaks. Our DFT code, VASP or ABINIT gives the forces and stresses, and our own scripts fit the constants to them. Outside our DFT code they also relax the atoms, and they correct VASP's stress for its cutoff."}, "notes": ["Our DFT code strained the relaxed crystal, in revPBE+D3."], "structure": {"cell": {"a": 5.664, "c": 5.63}, "sites": [["Mo", "2a", 0, 0, 0], ["Mo", "6c", 0.4897, 0.5103, 0.0058], ["N", "2b", "1/3", "2/3", 0.735], ["N", "6c", 0.1666, 0.8334, 0.261]], "relaxed_in": "revPBE+D3", "starting_structure": "a measured one from the Crystallography Open Database"}, "values": {"bulk_modulus_in_GPa": 362, "shear_modulus_in_GPa": 234, "Young's_modulus_in_GPa": 577}, "notes_on_the_results": {"notes": ["Elastic constants in GPa (atoms relaxed under strains of about 2%, x along a and y in the plane of a and b): C₁₁ = 577, C₁₂ = 207, C₁₃ = 237, C₃₃ = 786, C₄₄ = 296.", "A polycrystal, by Hill's mean: bulk modulus 362 GPa, shear modulus 234 GPa, Young's modulus 577 GPa, Poisson's ratio 0.23."]}, "run_times": {"this_calculation": ["Our DFT code, revPBE+D3 relaxation in a fixed cell for the elastic constants, 4 runs (16 atoms, 12×12×12 k-mesh): from 42 s (5 steps) to 7.5 min (8 steps) on 16 vCPUs, summing to 14 min."]}}